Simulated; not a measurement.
{"formula": "MgV4O10", "space_group": "Amm2", "property": "magnetic ground state among collinear orders", "method": {"name": "r²SCAN+U (U = 1 eV on V)", "program": "dft", "known_error": "On oxides and halides with a U in our tests, it told rightly whether a magnet has a net moment or is an antiferromagnet in 158 of 184, missed measured ordered moments by 0.3 μB on average, and gave an order to 10 of 11 that really have none. Its competing phases and elements may have used one too. Put on one zero, their energies agreed within 0.13 meV per atom in nine of ten, but about one magnetic run in fifty ended in another state."}, "notes": ["The moments are spins alone, and a site's is that within a sphere whose radius is about 0.4 of its atom's shortest bond.", "A label such as V1 counts that element's sites, in the structure's order.", "A U can give moments to a compound with one d electron that really has none, as it does the metal SrVO₃, and VO₂, whose ions really pair."], "caution": "Some of these results are doubtful; see the notes after them.", "values": {"magnetic_order": "antiferromagnetic", "kind_of_order_is_decided_in_this_method": true, "net_moment_μB_per_formula_unit": 0.0, "site_moments_μB": {"V1": [0.7, -0.7], "O3": [0.09, -0.09]}, "list_of_orders": [{"order": "the ground state's order (spins opposed in all of the V1–V1 pairs at 3.36 Å, all at 3.60 Å and all at 7.80 Å)", "energy_meV_per_magnetic_atom": -6.9}, {"order": "spins opposed in all of the V1–V1 pairs at 3.36 Å, all at 3.60 Å and none at 7.80 Å", "energy_meV_per_magnetic_atom": -6.9}, {"order": "spins opposed in none of the V1–V1 pairs at 3.36 Å, all at 3.60 Å and all at 7.80 Å", "energy_meV_per_magnetic_atom": -6.3}, {"order": "spins opposed in none of the V1–V1 pairs at 3.36 Å, all at 3.60 Å and none at 7.80 Å", "energy_meV_per_magnetic_atom": -6.3}, {"order": "parallel spins", "energy_meV_per_magnetic_atom": 0}]}, "structure": {"cell": {"a": 11.167, "b": 3.605, "c": 10.057}, "sites": [["Mg", "2a", 0, 0, 0], ["V", "4c", 0.1509, 0, 0.3076], ["V", "4c", 0.3514, 0, 0.9044], ["O", "2a", 0, 0, 0.4083], ["O", "2b", 0.5, 0, 0.8393], ["O", "4c", 0.1218, 0, 0.1491], ["O", "4c", 0.1735, 0, 0.8719], ["O", "4c", 0.3201, 0, 0.3559], ["O", "4c", 0.3669, 0, 0.0589]], "relaxed_in": "r²SCAN+U (U = 1 eV on V)", "starting_structure": "a calculated one from the Alexandria database"}, "ground_state": {"method": "r²SCAN+U", "program": "dft", "energy_above_hull_meV_per_atom": 67}, "notes_on_the_results": {"notes": ["By their coarse meshes of k-points, the list's energies can be several meV off.", "Another structure of this formula, one from the Materials Project in space group P-1, lies 47 meV per atom below the crystal.", "Spins are opposed in all of the V1–V1 pairs at 3.37 Å and in all at 3.60 Å.", "This is the lowest state found from 13 collinear starts. The list's distances and energies, per magnetic atom, are from rougher runs with fewer k-points, on the structure relaxed from parallel spins. With the two compared states relaxed and with the full k-points, this state lies 7.2 meV per magnetic atom below parallel spins. The list leaves out further states, from −3.0 up. The atoms that count as magnetic here are half of the V.", "The electrons with a U may settle in several states, and this is the lowest that a search found in this cell."]}}